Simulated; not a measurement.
{"formula": "Mg5In6Al", "space_group": "Immm", "property": "relaxed structure and formation energy", "method": {"name": "r²SCAN", "program": "dft", "known_error": "On alloys and other crystals with few anions or none in our tests, it missed measured formation enthalpies by 0.05 eV per atom and volumes by 1.5% on average. Its competing phases and elements may have used any of our builds. Put on one zero, their energies agreed within 0.13 meV per atom in nine of ten, but about one magnetic run in fifty ended in another state."}, "notes": ["A learned potential took the relaxation's first steps, and DFT finished it. No distortion of lower symmetry was looked for, except any that an order of spins or orbitals brings, so the crystal may be unstable against one.", "The hull is built from a list of measured and predicted phases of these elements, in the same method. Most of those were relaxed by a learned potential and then loosely by DFT, which in a few left the potential's cell as it was.", "The states at the Fermi level are averaged over about 0.1 eV.", "A label such as Mg1 counts that element's sites, in the structure's order.", "The formation energy is relative to hcp Mg, tetragonal In and fcc Al.", "Our list of phases has no other structure of this formula, so none was compared."], "structure": {"cell": {"a": 4.527, "b": 8.746, "c": 13.6}, "sites": [["Mg", "2a", 0, 0, 0], ["Mg", "4i", 0, 0, 0.3398], ["Mg", "4j", 0.5, 0, 0.1691], ["In", "4h", 0, 0.2505, 0.5], ["In", "8l", 0, 0.2504, 0.1665], ["Al", "2d", 0.5, 0, 0.5]], "relaxed_in": "r²SCAN", "before_relaxation": {"source": "a calculated one from the Alexandria database", "space_group": "Immm", "cell": {"a": 4.634, "b": 8.812, "c": 13.597}, "sites": [["Mg", "2a", 0, 0, 0], ["Mg", "4i", 0, 0, 0.3406], ["Mg", "4j", 0.5, 0, 0.1689], ["In", "4h", 0, 0.2525, 0.5], ["In", "8l", 0, 0.2498, 0.1661], ["Al", "2d", 0.5, 0, 0.5]]}}, "values": {"formation_energy_eV_per_atom": -0.082, "energy_above_hull_meV_per_atom": 36, "cohesive_energy_eV_per_atom": 2.29, "band_gap_eV": 0.0, "states_at_fermi_level_per_eV_per_atom": 0.36, "unenhanced_sommerfeld_coefficient_mJ_per_K2_per_mol_of_atoms": 0.84, "density_g_per_cm3": 5.17, "volume_Å3_per_atom": 22.44, "magnetic_order": "none", "dimensions_of_bonding": 3, "is_polar": false, "nearest_neighbours_Å": {"Mg–In": 3.09, "Mg–Al": 3.14}, "neighbours": {"Mg1": "8 In (4 at 3.14 and 4 at 3.15 Å) and 4 Mg at 3.23 Å [cuboctahedron]", "Mg2": "8 In (2 at 3.09, 4 at 3.15 and 2 at 3.22 Å), 2 Al at 3.14 Å and 2 Mg at 3.24 Å [cuboctahedron]", "Mg3": "8 In (2 at 3.12, 4 at 3.15 and 2 at 3.17 Å) and 4 Mg (2 at 3.23 and 2 at 3.24 Å) [cuboctahedron]", "In1": "6 Mg (2 at 3.09, 2 at 3.14 and 2 at 3.17 Å), 2 Al at 3.15 Å and 4 In at 3.20 Å [cuboctahedron]", "In2": "7 Mg (1 at 3.12, 5 at 3.15 and 1 at 3.22 Å), 1 Al at 3.15 Å and 4 In (2 at 3.20 and 2 at 3.21 Å) [cuboctahedron]", "Al": "4 Mg at 3.14 Å and 8 In at 3.15 Å [cuboctahedron]"}, "lowest_mixture_of_other_formulas": [{"formula": "Mg3In4", "space_group": "Cmmm", "share_of_atoms": 0.583, "formation_energy_eV_per_atom": -0.123, "structure_is_by_analogy": true}, {"formula": "MgIn", "space_group": "P4/mmm", "share_of_atoms": 0.333, "formation_energy_eV_per_atom": -0.136, "structure_is_from": "the Materials Project"}, {"formula": "Al", "share_of_atoms": 0.083}], "energy_above_that_mixture_meV_per_atom": 36}, "notes_on_the_results": {"notes": ["The relaxed crystal is itself among the listed phases, one from Alexandria.", "No moments survive from a start with parallel spins."]}, "run_times": {"relaxation_and_ground_state": ["The learned potential PET-MAD, first guess at the structure, which DFT may not use (12 atoms): 11 s on 4 vCPUs (AMD EPYC).", "r²SCAN single point, 3 runs (12 atoms): from 12 s (135 k-points, light settings) to 20 s (135 k-points, spin-polarised, light settings) on 4 vCPUs (AMD EPYC), summing to 50 s.", "r²SCAN relaxation, 2 runs (12 atoms): 11 s (135 k-points, 6 steps) and 17 s (324 k-points, 5 steps) on 16 vCPUs (AMD EPYC).", "r²SCAN single point with band energies (12 atoms, 189 k-points, bands at 135 k-points): 12 s on 16 vCPUs (AMD EPYC).", "Together these used 15 vCPU-minutes."]}}